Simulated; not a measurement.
{"formula": "Lu2O2S", "space_group": "P-3m1", "property": "spin–orbit splittings at the band edges", "method": {"name": "r²SCAN with spin–orbit coupling", "program": "dft", "known_error": "In our tests on 11 semiconductors with no atom heavier than tellurium, r²SCAN's split-off energies were typically 5% under the measured ones (in Carrier and Wei, arXiv:cond-mat/0403409), while its gaps are usually too narrow, and its spin splittings have had only one test against measurement (Sakano et al., arXiv:1205.3005)."}, "notes": ["The bands, and so the gap, were made self-consistent with spin–orbit coupling, with no atom moved.", "The crystal has an inversion, which with time reversal keeps every level twofold, so no band's spins are split.", "r²SCAN puts lutetium's filled 4f level too high, so it may form the valence top here or mix into it, where a real crystal's doesn't.", "The remaining notes are on the crystal's structure and ground state.", "The gap in r²SCAN is typically 20 to 30% too narrow, by our tests."], "values": {"r²SCAN_gap_without_the_coupling_eV": 3.48, "r²SCAN_gap_with_the_coupling_eV": 3.42, "valence_top_at": "A", "conduction_bottom_at": "K", "valence_spin_splitting_meV": 0, "valence_spin_splitting_coefficient_α_eV_Å": 0, "conduction_spin_splitting_meV": 0, "conduction_spin_splitting_coefficient_α_eV_Å": 0}, "measured": ["Measured: band gap 4.48 eV (powder, diffuse reflectance).", "Measured: optical gap 4.48 eV (at an unstated temperature, by diffuse reflectance, on a powder)."], "structure": {"cell": {"a": 3.699, "c": 6.479}, "sites": [["Lu", "2d", "1/3", "2/3", 0.283], ["O", "2d", "1/3", "2/3", 0.6294], ["S", "1a", 0, 0, 0]], "relaxed_in": "r²SCAN", "starting_structure": "a calculated one from the Materials Project"}, "ground_state": {"method": "r²SCAN", "program": "dft", "energy_above_hull_meV_per_atom": 0, "magnetic_order": "none"}, "notes_on_the_results": {"notes": ["Without the coupling, neither edge is a threefold level that lies clear of the other bands, so no split-off energy is given."]}, "run_times": {"this_property": ["r²SCAN+SOC single point with band energies (5 atoms, 144 k-points, with a search for the band edges over many further k-points): 7 s on 16 vCPUs (AMD EPYC)."]}}